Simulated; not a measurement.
{"subject": "Segregation of Cl to the coincidence interface of Rh(111) with β-Si3N4(0001)", "series": ["Guests at the coincidence interface of Rh(111) with β-Si3N4(0001), in which the guest changes", "Cl at the interfaces of Rh (fcc), in which the other material or the faces that meet changes"], "method": "Plane-wave PAW r²SCAN, at a cutoff of 510 eV, with no spin–orbit coupling, zero-point energy or entropy. The periodic cell has 293 sites and one guest for every 1.56 nm² of the interface, 13.4 Å from its images. Its size is fixed, and its second interface, whose atoms are held, is 10.7 Å away across the Rh. The learned potential PET-MAD proposed forms at the interface from 84 starts. r²SCAN relaxed 7 of those forms, mostly the likeliest to be lowest. The perfect crystal, in a cell of 108 sites, was searched likewise. The starts had the guest both on sites and in holes, and an atom that it replaces goes to the perfect crystal. A guest beside a vacancy wasn't tried, and a large one may lie lower there. Nor was it tried on the sites of the Si3N4 or inside that, where it may lie lower. Relaxations ran to 0.015 eV/Å, looser than the program's default, on 2 k-points with a Gaussian smearing of 0.25 eV. Each energy is a single point on 19 k-points, at a smearing of 0.15 eV, with a search for lower electronic states, extrapolated to no smearing. In those the program solves a few k-points and interpolates to the rest, which isn't its default, and the search's trials take a coarser mesh. The other cells' meshes are about as dense. The other methods are such single points on r²SCAN's lowest structures, scaled to their own volume of Rh: PBEsol (480 eV, lengths × 0.9943) and RPBE (480 eV, lengths × 1.0142). Neighbours are an element's atoms up to 1.25 times as far as its nearest. A segregation energy is a form's energy less that of the guest's lowest form in the perfect crystal, so a negative one means that the interface binds it. Whether the guest would dissolve or precipitate isn't tested.", "known_errors": "In our tests on 6 cases at interfaces, twice the area moved the lowest segregation energy by 0.04 eV on average (8% of the mean size, and at most 0.11 eV), and the change in the work of separation by 0.07 eV on average (8% of the mean size, and at most 0.18 eV). Harder searches on other potentials found a form over 0.05 eV lower, in the bulk or at the interface, in none of 20 random cases, and on the faces in 4 of 20. None of those tests had a compound wire or SiO2. ", "lab_check": "Too few measurements could be compared to pass or fail our segregation energies at interfaces. Against the only one, a loosely measured enthalpy at Al's interface with Al₂O₃, r²SCAN bound the guest too weakly, by 57% of the measured size.", "clean_interface": {"method": "r²SCAN", "surface_cells_of_wire_and_partner": [25, 3], "angle_between_their_shortest_lattice_vectors_deg": 30.0, "wire_strain_percent": 0, "partner_principal_strains_percent": [2.0, 2.0], "wire_thickness_A": 10.7, "partner_thickness_A": 12.0, "wire_atoms_in_a_full_layer": 25, "wire_atoms_added_at_the_interface": 0, "wires_outer_layers": [{"atoms": 25, "spacing_from_the_partners_first_layer_A": 1.95}], "pairs_across_the_interface": {"Rh-N": {"shortest_A": 2.08, "within_2.56_A": {"pairs_per_nm2": 11.5, "mean_A": 2.2}}, "Rh-Si": {"shortest_A": 2.26, "within_3.04_A": {"pairs_per_nm2": 19.2, "mean_A": 2.67}}}, "work_of_separation_J_m2": 2.5, "work_of_parting_one_layer_within_the_wire_J_m2": 3.88, "found_by": "learned potentials' searches over translations and the number of the wire's atoms, with the lowest forms relaxed in r²SCAN. The orientation and termination were chosen, and the interface was kept sharp."}, "in_the_perfect_crystal": [{"form": "in place of Rh", "r²SCAN": {"site_without_the_guest": {"neighbours": "12 Rh at a mean 2.69 Å", "Voronoi_volume_A3": 13.7}, "guest_off_that_site_A": 0.48, "guest_to_neighbours_A": {"Rh": [2.37, 2.37, 2.41, 2.73, 2.73, 2.77, 2.78, 2.82, 2.83]}, "guest_Voronoi_volume_A3": 14.3, "largest_move_of_the_host_A": 0.08, "guest_Bader_charge_e": -0.4}}], "at_the_interface": [{"form": "in place of Rh, 1.1 Å from the plane", "such_places_per_nm2": 0.64, "r²SCAN": {"site_without_the_guest": {"neighbours": "9 Rh at a mean 2.64 Å and 4 N at a mean 3.22 Å", "Voronoi_volume_A3": 15.1}, "guest_to_neighbours_A": {"Rh": [2.42, 2.42, 2.42, 2.88, 2.89, 2.9, 2.93, 2.94, 2.94], "N": [3.03, 3.04, 3.04, 3.05]}, "guest_Voronoi_volume_A3": 15.5, "largest_move_of_the_host_A": 0.16, "guest_Bader_charge_e": -0.42, "segregation_energy_eV": -2.34}}, {"form": "in place of Rh, 0.8 Å from the plane (the roomiest site)", "such_places_per_nm2": 1.92, "r²SCAN": {"site_without_the_guest": {"neighbours": "9 Rh at a mean 2.67 Å, 2 Si at a mean 3.23 Å and 5 N at a mean 3.43 Å", "Voronoi_volume_A3": 15.2}, "guest_off_that_site_A": 0.79, "guest_to_neighbours_A": {"Rh": [2.34, 2.37, 2.49, 2.58, 2.8], "N": [3.0, 3.02, 3.22, 3.65]}, "guest_Voronoi_volume_A3": 16.1, "largest_move_of_the_host_A": 0.54, "guest_Bader_charge_e": -0.42, "segregation_energy_eV": -2.11}}, {"form": "in place of Rh, 0.3 Å from the plane", "such_places_per_nm2": 1.92, "r²SCAN": {"site_without_the_guest": {"neighbours": "1 N at a mean 2.47 Å, 1 Si at a mean 2.49 Å and 9 Rh at a mean 2.71 Å", "Voronoi_volume_A3": 15.0}, "guest_off_that_site_A": 0.87, "guest_to_neighbours_A": {"Rh": [2.33, 2.42, 2.47], "Si": [2.75, 3.14, 3.35], "N": [2.76, 2.95, 3.09]}, "guest_Voronoi_volume_A3": 17.5, "largest_move_of_the_host_A": 0.31, "guest_Bader_charge_e": -0.43, "segregation_energy_eV": -1.94}}, {"form": "interstitial, 0.9 Å from the plane, towards the Si3N4", "such_places_per_nm2": 1.92, "r²SCAN": {"nearest_site_of_the_clean_cell_A": 2.11, "guest_to_neighbours_A": {"Rh": [2.28, 2.52], "N": [2.66, 2.76, 2.76, 2.86, 2.9, 2.94], "Si": [2.67, 2.73, 2.89, 3.07, 3.11, 3.2]}, "guest_Voronoi_volume_A3": 15.9, "largest_move_of_the_host_A": 0.4, "guest_Bader_charge_e": -0.48, "segregation_energy_eV": -1.58}}, {"form": "in place of Rh, 0.5 Å from the plane", "such_places_per_nm2": 1.92, "r²SCAN": {"site_without_the_guest": {"neighbours": "2 N at a mean 2.55 Å, 2 Si at a mean 2.60 Å and 9 Rh at a mean 2.74 Å", "Voronoi_volume_A3": 13.5}, "guest_off_that_site_A": 0.73, "guest_to_neighbours_A": {"Si": [2.22], "Rh": [2.28, 2.32], "N": [2.71, 2.83, 3.02, 3.12]}, "guest_Voronoi_volume_A3": 15.1, "largest_move_of_the_host_A": 0.39, "guest_Bader_charge_e": -0.64, "segregation_energy_eV": -1.4}}, {"form": "in place of Rh, 0.7 Å from the plane", "such_places_per_nm2": 1.92, "r²SCAN": {"site_without_the_guest": {"neighbours": "1 Si at a mean 2.26 Å, 9 Rh at a mean 2.66 Å and 5 N at a mean 3.38 Å", "Voronoi_volume_A3": 13.5}, "guest_off_that_site_A": 0.63, "guest_to_neighbours_A": {"Si": [2.11], "Rh": [2.43, 2.47, 2.81, 2.83, 2.83, 3.02], "N": [2.89, 2.96, 2.99, 3.14, 3.25]}, "guest_Voronoi_volume_A3": 15.2, "largest_move_of_the_host_A": 0.19, "guest_Bader_charge_e": -0.73, "segregation_energy_eV": -1.31}}, {"form": "in place of Rh, 1.3 Å from the plane (the tightest site)", "such_places_per_nm2": 1.92, "r²SCAN": {"site_without_the_guest": {"neighbours": "1 N at a mean 2.08 Å, 1 Si at a mean 2.40 Å and 9 Rh at a mean 2.69 Å", "Voronoi_volume_A3": 12.8}, "guest_off_that_site_A": 0.99, "guest_to_neighbours_A": {"Rh": [2.19, 2.24, 2.36, 2.51], "N": [2.49]}, "guest_Voronoi_volume_A3": 14.3, "largest_move_of_the_host_A": 0.91, "guest_Bader_charge_e": -0.36, "segregation_energy_eV": -0.96}}], "lowest_form": {"segregation_energy_eV": {"r²SCAN": -2.34, "PBEsol": -2.23, "RPBE": -2.1}, "agreement": "The methods agree on the sign. In r²SCAN, PBEsol and RPBE the interface binds the guest. They span 0.24 eV, or 10% of the largest."}, "cohesion": {"method": "The cell is parted between its two materials by 13 Å of vacuum, with a dipole correction, and relaxed. The change in the work of separation is the guest's energy on the faces less that in its lowest form at the interface (Rice and Wang's measure), so a positive one strengthens it and a negative one embrittles it. This is ideal brittle parting, with no plasticity, and it matters only as far as the guest gathers there. r²SCAN relaxed 6 of the potential's forms on the faces. The two materials stay joined at the cell's second interface.", "lab_check": "This sort missed its lab check, of the sign of a guest's effect on adhesion. With the guest in the lowest form that counted on either face, r²SCAN (in some cases r²SCAN+rVV10) had the right sign in 12 of 13 cases where it lowers a measured adhesion, and in 6 of 11 where it raises one (3 of 11 before we found values on oxides' faces unsound, and stopped counting them). With the guest kept on the wire's face those were 9 of 13 and 9 of 11. Most of the measurements are loose, and a bare face can be far more reactive than a real one.", "doubts": ["Some of these results are doubtful; see the notes after them."], "with_the_guest_on_the_face_of_the_wire": {"form": "added, 1.9 Å beyond the outermost plane of the face of Rh", "r²SCAN": {"guest_to_neighbours_A": {"Rh": [2.43, 2.43, 2.44]}, "largest_move_of_the_host_A": 0.06, "guest_Bader_charge_e": -0.42, "change_in_work_function_eV": 0.0, "segregation_energy_eV": -5.01}, "change_in_work_of_separation_eV_per_guest": {"r²SCAN": -2.67, "PBEsol": -2.68, "RPBE": -2.64}, "at_this_coverage": {"r²SCAN": {"J_m2": -0.27, "percent_of_the_clean_work": -10.9}}, "agreement": "The methods agree on the sign. In r²SCAN, PBEsol and RPBE it lowers the work of separation of the interface. They span 0.04 eV, or 1% of the largest."}, "with_the_guest_on_the_face_of_the_other_material": {"form": "added, 1.6 Å beyond the outermost plane of the face of Si3N4", "r²SCAN": {"guest_to_neighbours_A": {"Si": [2.03]}, "largest_move_of_the_host_A": 0.37, "guest_Bader_charge_e": -0.78, "change_in_work_function_eV": 1.06, "segregation_energy_eV": -4.79}, "change_in_work_of_separation_eV_per_guest": {"r²SCAN": -2.46, "PBEsol": -2.36, "RPBE": -2.67}, "at_this_coverage": {"r²SCAN": {"J_m2": -0.25, "percent_of_the_clean_work": -10.1}}, "agreement": "The methods agree on the sign. In r²SCAN, PBEsol and RPBE it lowers the work of this parting, which isn't the easiest. They span 0.31 eV, or 12% of the largest."}, "notes_on_the_results": {"doubts": ["In r²SCAN, on the faces, the cell without the guest is magnetic, which may be an artefact.", "In r²SCAN, on the faces, the final single point has forces of up to 0.29 eV/Å, so the form may lie somewhat lower.", "So its faces are metastable, and the value of a guest that disturbs them is unsure by up to about 0.7 eV.", "The bare Si3N4 is rough and soft. "]}}, "structure": {"about": "The lowest form at the interface, relaxed in r²SCAN, in Å, from the guest outwards. The interface is normal to z.", "cell": [[13.437, 0.0, 0.0], [-6.718, 11.637, 0.0], [0.0, 0.0, 22.73]], "atoms": "Cl 0.00 0.00 0.00; Rh 1.25 -2.07 -0.06; Rh -2.42 -0.07 -0.06; Rh 1.14 2.13 -0.06; Rh 2.88 0.07 -0.05; Rh -1.52 2.46 -0.05; Rh -1.39 -2.54 -0.05; Rh 1.36 0.78 -2.48; Rh -0.02 -1.58 -2.48; Rh -1.37 0.80 -2.48; N 2.26 1.11 1.69; N -2.10 1.41 1.69; N -0.18 -2.52 1.69; N -0.01 0.00 3.05; Si 1.72 0.21 3.10; Si -1.05 1.39 3.10; Si -0.68 -1.60 3.10; Rh 2.66 -1.52 -2.31; Rh -0.03 3.07 -2.31; Rh -2.66 -1.56 -2.31; Si 2.83 -2.30 1.77; Si 0.57 3.61 1.77; Si -3.42 -1.31 1.77; N 2.38 -1.40 3.18; N 0.01 2.77 3.18; N -2.42 -1.37 3.18; Si 3.35 2.46 1.72; Si 0.45 -4.15 1.72; Si -3.82 1.68 1.72; Rh 4.11 2.32 -0.41; Rh -0.06 -4.73 -0.41; Rh -0.15 4.74 -0.22; Rh 4.18 -2.25 -0.22; Rh -4.08 2.41 -0.41; Rh -4.05 -2.50 -0.22; Rh 2.68 3.06 -2.50; Rh 1.30 -3.85 -2.51; Rh -4.00 0.80 -2.50; Rh 4.04 0.76 -2.46; Rh -1.38 -3.88 -2.46; Rh -2.69 3.13 -2.46; Rh 1.35 -0.80 -4.59; Rh -1.38 -0.78 -4.59; Rh 0.00 1.57 -4.59; N 2.34 3.93 1.79; N 2.23 -4.00 1.79; N -4.58 0.06 1.79; Rh 2.51 4.45 -0.29; Rh -5.11 -0.05 -0.29; Rh 2.59 -4.41 -0.30; N 2.24 1.03 4.56; N -0.24 -2.47 4.57; N -2.03 1.43 4.56; N 4.52 -2.51 1.80; N -0.09 5.18 1.80; N -4.44 -2.66 1.80; Rh 5.50 0.03 -0.12; Rh -2.79 4.75 -0.14; Rh -2.73 -4.79 -0.13; Rh 2.68 1.53 -4.65; Rh -0.03 -3.10 -4.65; Rh -2.68 1.57 -4.65; N 4.27 2.46 3.19; N -0.01 -4.94 3.19; N -4.28 2.47 3.19; Si 2.95 -2.27 4.59; Si 0.48 3.69 4.59; Si -3.45 -1.42 4.59; N -0.01 0.00 6.00; Rh 4.02 -3.82 -2.44; Rh 1.29 5.40 -2.43; Rh -5.33 -1.58 -2.43; Rh 5.41 -1.50 -2.40; Rh -1.42 5.45 -2.40; Rh -4.02 -3.94 -2.40; Si 3.27 2.47 4.60; Si 0.49 -4.07 4.60; Si -3.78 1.60 4.60; Rh 2.71 -3.08 -4.61; Rh 1.31 3.89 -4.60; Rh -4.04 -0.81 -4.60; Rh 4.03 -0.79 -4.61; Rh -1.35 3.89 -4.61; Rh -2.71 -3.10 -4.62; Si 1.74 0.19 6.00; Si -0.72 -1.61 6.01; Si -1.05 1.42 6.00; N 2.23 3.89 4.56; N 2.24 -3.88 4.56; N -4.49 -0.01 4.56; Si 3.00 5.59 1.73; Si 3.33 -5.40 1.73; Si -6.35 -0.19 1.73; N 2.47 -1.41 6.03; N -0.02 2.85 6.03; N -2.47 -1.44 6.03; Rh -0.01 0.00 -6.72; Rh -5.42 3.13 -2.47; N -4.43 4.86 1.69; Si 5.63 -2.49 3.08; N 4.69 -2.46 4.57; N -0.23 5.30 4.57; N -4.48 -2.84 4.57; Rh 5.33 -4.60 -0.27; Rh -6.68 2.34 -0.13; Si -4.99 4.05 3.12; Rh -6.68 0.79 -2.41; Rh -5.42 4.69 -0.12; Rh 6.78 -2.32 -0.27; Rh -4.08 5.47 -2.42; Rh 5.37 1.55 -4.63; Rh -1.35 -5.43 -4.63; Rh -4.04 3.88 -4.63; Rh 1.34 -5.44 -4.64; Rh 4.03 3.89 -4.64; Rh -5.39 1.56 -4.64; Rh 1.31 2.37 -6.77; Rh 1.38 -2.33 -6.78; Rh -2.72 -0.04 -6.77; Rh 2.70 0.00 -6.84; Rh -1.37 -2.35 -6.84; N -7.03 1.40 1.69; Rh -1.36 2.35 -6.84; N 6.64 -1.05 3.15; N 4.30 -5.36 3.15; Si 2.95 5.50 4.58; Si 3.28 -5.31 4.58; Rh 5.37 -3.09 -4.64; Si -6.25 -0.19 4.58; N 4.25 2.45 6.04; N -0.02 -4.91 6.04; N -4.25 2.46 6.04; N 2.25 1.03 7.45; N -0.25 -2.47 7.45; N -2.03 1.44 7.45; N -4.48 4.91 4.57; Rh 6.71 -3.88 -2.46; Rh 4.01 -5.42 -4.60; Rh 6.73 -0.77 -4.60; Rh 4.00 2.32 -6.79; Rh -0.01 -4.63 -6.80; Rh -4.02 2.31 -6.80; N 6.71 -3.88 3.02; Rh 4.04 -2.35 -6.90; Rh 0.00 4.68 -6.90; Si 2.94 -2.27 7.47; Si 0.48 3.69 7.47; Rh -4.07 -2.33 -6.91; Si -3.45 -1.42 7.47; N -6.73 3.88 3.07; Si -7.45 2.28 3.11; N -6.96 1.42 4.57; Si 3.28 2.46 7.49; Si 0.48 -4.07 7.49; Si -3.78 1.61 7.49; Si 5.67 -2.46 6.00; Rh 5.36 0.01 -6.79; Rh -2.69 -4.65 -6.79; Rh -2.70 4.65 -6.79; Rh 2.70 -4.64 -6.79; Rh 2.66 4.67 -6.80; Rh -5.38 -0.02 -6.79; N 2.23 -3.88 7.49; N 2.23 3.88 7.49; N -4.49 0.00 7.49; Si 6.05 -5.51 3.08; Si -4.98 4.07 6.01; N -0.01 0.00 8.90; Rh -8.03 3.12 -2.47; Rh -6.73 5.38 -2.47; Rh 1.33 0.81 -8.88; Rh 0.02 -1.56 -8.88; Rh -1.38 0.76 -8.88; Si 1.75 0.19 8.88; Si -0.72 -1.61 8.88; Si -1.05 1.43 8.88; N 6.69 -1.03 6.03; Rh -6.73 3.88 -4.72; N 4.25 -5.32 6.03; N 4.70 -2.44 7.45; N -0.25 5.29 7.45; N -4.47 -2.85 7.45; Rh -8.08 4.60 -0.12; Rh 8.03 -4.72 -0.27; N 2.46 -1.42 8.90; N -0.01 2.85 8.90; N -2.47 -1.43 8.90; Rh 2.67 -1.57 -9.06; Rh 0.01 3.11 -9.06; Rh -2.71 -1.53 -9.06; Si 8.45 -3.64 3.08; Si 3.27 -5.30 7.48; Si 2.94 5.49 7.48; Si -6.23 -0.19 7.48; Rh 6.69 -5.43 -4.64; N 6.71 -3.88 5.99; Rh 8.06 -3.12 -4.64; N -6.73 3.88 6.01; Si -7.43 2.27 6.01; Rh 6.71 -2.31 -6.80; Rh 1.40 -3.85 -8.93; Rh 2.62 3.15 -8.93; Rh 5.36 -4.66 -6.80; Rh -4.05 0.71 -8.93; Rh -5.35 4.64 -6.85; Si -7.74 5.30 3.12; Rh -6.76 2.31 -6.85; N -4.47 4.91 7.45; Rh 3.97 0.88 -9.23; Rh -1.24 -3.88 -9.23; Rh -2.76 3.01 -9.23; Si 6.00 -5.49 6.00; N 4.26 2.44 8.94; N -0.03 -4.92 8.94; N -4.26 2.48 8.94; N -6.96 1.41 7.45; N -8.72 5.38 1.69; Rh 5.28 -1.50 -8.98; Rh -3.96 -3.83 -8.98; Rh -1.35 5.34 -8.98; N 2.24 1.07 10.30; N -0.21 -2.48 10.30; N -2.06 1.42 10.30; Rh 4.04 -3.90 -9.19; Rh 1.35 5.46 -9.19; Rh -5.41 -1.55 -9.19; Si 5.68 -2.45 8.88; Rh -5.36 2.96 -8.94; Si -4.98 4.08 8.90; Si 2.92 -2.28 10.37; Si 8.46 -3.69 6.00; Si 0.50 3.68 10.37; Si -3.45 -1.39 10.37; N 9.20 -5.23 3.15; Rh -9.43 5.38 -2.42; N -0.01 0.00 -11.13; Si -7.77 5.30 6.01; Si 1.76 0.20 -11.02; Si -0.73 -1.63 -11.02; Si -1.06 1.44 -11.02; Si 3.30 2.44 10.42; Si 0.45 -4.08 10.42; N -8.74 5.31 4.57; Si -3.78 1.64 10.42; N 4.25 -5.30 8.93; N 6.72 -1.03 8.93; Rh -4.01 5.39 -9.11; Rh -6.78 0.78 -9.11; N 2.20 -3.88 10.47; N 2.25 3.86 10.47; N -4.48 0.03 10.47; N 2.45 -1.34 -11.05; N -0.07 2.80 -11.05; N -2.40 -1.45 -11.05; Rh 8.07 -4.66 -6.79; N 4.67 -2.46 10.30; N -0.21 5.28 10.30; N -4.48 -2.81 10.30; Rh -8.08 4.69 -6.85; Rh 9.40 -5.45 -4.60; Si -7.43 2.27 8.90; N 6.71 -3.88 8.91; Rh 6.71 -3.88 -8.91; N -6.73 3.88 8.92; N 4.34 2.22 -10.91; N -0.26 -4.88 -10.91; N -4.11 2.66 -10.91; Si 5.99 -5.48 8.88; Si 3.27 -5.26 10.40; Si 2.91 5.47 10.40; Si -6.20 -0.21 10.40; N 9.19 -5.29 6.03; N -4.49 4.99 10.30; Rh -6.61 5.53 -8.94; N -6.88 1.39 10.30; Rh -8.21 3.16 -8.94; Si 5.62 -2.48 -11.00; N -8.75 5.32 7.45; Si -4.93 4.21 -10.95; Si 8.46 -3.69 8.88; N 4.30 -5.21 -10.91; N 6.76 -1.13 -10.91; Si -7.77 5.29 8.90; Si -7.34 2.16 -10.95; N 6.71 -3.88 -11.04; N -6.73 3.88 -11.04; Si 6.05 -5.52 -11.00; N 9.17 -5.30 8.93; Rh -9.39 5.48 -9.11; Si 8.46 -3.63 -11.00; Si -7.91 5.27 -10.95; N -8.81 5.26 10.30; N 9.07 -5.30 -10.91"}, "run_times": ["relaxations with the learned potential PET-MAD, which propose the guest's sites, 3 runs (108 to 293 atoms): 111 to 1,774 s each on 16 vCPUs (AMD EPYC).", "r²SCAN relaxation, 4 runs (108 to 109 atoms): 135 to 368 s each on 8 vCPUs (AMD EPYC, Intel Xeon).", "r²SCAN single point, with a search for lower electronic states, in the DFT code, 13 runs (108 to 294 atoms): 35 to 405 s each on one H200.", "r²SCAN single point, with a search for lower electronic states, in the DFT code (108 atoms): 460 s on 16 vCPUs (Intel Xeon).", "PBEsol stresses of the perfect crystal, for its lattice, in the DFT code (1 atoms): 6 s on 16 vCPUs (AMD EPYC).", "PBEsol single point, with a search for lower electronic states, in the DFT code (108 atoms): 375 s on 16 vCPUs (AMD EPYC).", "PBEsol single point, with a search for lower electronic states, in the DFT code (108 atoms): 25 s on one H100.", "RPBE stresses of the perfect crystal, for its lattice, in the DFT code (1 atoms): 5 s on 16 vCPUs (AMD EPYC).", "RPBE single point, with a search for lower electronic states, in the DFT code (108 atoms): 384 s on 16 vCPUs (AMD EPYC).", "RPBE single point, with a search for lower electronic states, in the DFT code, 7 runs (108 to 294 atoms): 24 to 163 s each on one H200.", "r²SCAN relaxation, 12 runs (293 to 294 atoms): 298 to 782 s each on 16 vCPUs (AMD EPYC).", "PBEsol single point, with a search for lower electronic states, in the DFT code, 6 runs (293 to 294 atoms): 42 to 146 s each on one H200.", "r²SCAN relaxation, 7 runs (293 to 294 atoms): 19 to 26 s each on one H200."]}